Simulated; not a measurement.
{"material": "amorphous SiO₂/largely crystalline HfO₂ with an oxide layer of 50% Ba and 50% Tl, at 10.9×10¹⁴ cations/cm²", "family": "thinner and thicker dipole layers between amorphous silica and largely crystalline hafnia", "design": {"dopant": "Tl", "codopant": "Ba", "share": 50, "cations": 12}, "added_cations_1e14_per_cm2": {"Ba": 5.44, "Tl": 5.44}, "method": "Learned potentials made this structure. NEP89 quenched the two films, and PET-MAD relaxed them, and then, with every mass set to 25 u, melted the middle of the stack at 5000 K, held it at 3200 K for 4.5 ps, cooled it to 1400 K in 9 ps and then to 100 K, and relaxed it. r²SCAN at 500 eV (PAW, Γ point, dipole correction) then relaxed it for up to 12 steps, towards 0.12 eV/Å. Atoms tagged 0 stayed where the potentials put them, and those tagged 2 moved as one body. The undoped stacks' and crystalline oxides' values were calculated beforehand in the DFT code, with the same PAW files. A threshold shift is the vacuum step of a blank, which is the same stack with a layer of HfO₂, less this stack's. The blank's layer has as many cations as this one. What HSE06 adds to the blank is taken from a blank with eight. No cell was tested for whether bonds still join the silica to the hafnia.", "check_against_measurements": "At this dose the method failed its check. With La, Al and Y, mean shifts from the blank were 0.37 V off, where predicting no shift gives 0.29, though the three came out in the measured order. From the stack with no layer, which wasn't the check's zero, they were 0.20 V off. The measured values were interpolated or scaled from other doses, and the other elements and quantities are unchecked at this one. No measured shift was compared for Ba. No measured shift was compared for Tl.", "limits": "There is no silicon channel, gate metal or fixed charge, and the layer was put at the interface by hand. The potentials have no explicit long-range electrostatics. PET-MAD's energies favour large dipoles more than r²SCAN's do, so it probably exaggerates differences between layers. The slab's free faces can set its gap. The melt's height is fixed by an assumed volume for each oxide, which the added thickness mostly repeats.", "note": "This is one small glass. Its step scatters from glass to glass by 0.6 to 1.2 V, depending on the layer, so only the mean of many is a prediction. A state's shares are as the DFT code divides it among the atoms, and another division would give other shares.", "zero_of_the_shifts": "The blank only adds HfO₂ to HfO₂, which should shift nothing, yet its vacuum step lies 0.41 ± 0.05 V from that of the stack with no layer, for an unknown cause. So the zero of these shifts is unsure by about that much, and those from the blank were mostly more negative than the measured ones.", "threshold_shift_of_all_cells_V": {"mean": -1.543, "standard_error": 0.081, "cells": 124, "mean_from_the_stack_with_no_layer": -1.138}, "r2SCAN": {"vacuum_step_hafnia_less_silica_eV": 0.568, "slab_gap_eV": 3.153, "highest_filled_state_shares": {"O": 0.86, "Si": 0.0, "Hf": 0.04, "Ba": 0.01, "Tl": 0.09}, "lowest_empty_state_shares": {"O": 0.35, "Si": 0.03, "Hf": 0.01, "Ba": 0.08, "Tl": 0.53}, "threshold_shift_V": -2.551, "largest_force_left_eV_per_angstrom": 0.16, "dopants": {"Ba": {"effective_coordination_number": 5.34, "oxygen_bond_angstrom": 2.733, "share_of_its_oxygens_on_Si": 0.5, "share_of_its_oxygens_on_Hf": 0.57}, "Tl": {"effective_coordination_number": 2.91, "oxygen_bond_angstrom": 2.521, "share_of_its_oxygens_on_Si": 0.75, "share_of_its_oxygens_on_Hf": 0.38}}, "Si_O_Si_bridges": 40, "oxygens_on_one_Si": 16, "O_O_bonds": 0}, "structure_from_the_learned_potentials": {"cell_angstrom": [10.5, 10.5, 31.0], "elements": "O Si O O O O O O O O O O O Si Si Si O O Si Si O O O O Si Si O Si Si O Si O Si O O O O Si O Si Si O O O Si O O O O O Si O O O O O O O Si O Si O Si O O Si Si Si Si O O O Hf O O Hf Hf O O O O O O O O O O O O Hf O O O Hf O Hf O O O O O O Hf O Hf O O Hf Hf Hf O O Hf O O O Hf Hf O O O O Hf O Hf Hf O Hf O Hf O Hf O O Hf Hf O O O Hf O O O Hf O O Ba O Ba Ba O Ba Tl Tl O Tl Ba O O Tl Ba O Tl O Tl", "tags": "011001110001000011001101111100011001001110000010100101100001111000110011111211222221112122211112112122211122112122221122112121221122211222111212111111111111111111111", "positions_angstrom": [[9.02, 7.674, 6.227], [4.668, 7.019, 11.493], [0.777, 6.098, 10.707], [6.569, 7.898, 8.837], [5.704, 0.952, 7.878], [3.066, 9.602, 12.905], [6.863, 9.296, 13.083], [2.397, 1.894, 9.715], [7.184, 9.766, 6.289], [5.627, 4.313, 5.661], [6.888, 3.154, 7.545], [1.278, 3.584, 11.559], [9.786, 10.264, 6.186], [10.114, 6.482, 6.565], [3.222, 9.884, 6.507], [6.782, 3.162, 5.917], [9.095, 10.41, 12.281], [9.798, 5.024, 12.762], [4.653, 4.762, 6.926], [9.652, 3.538, 6.201], [5.681, 6.139, 10.548], [4.711, 8.602, 11.072], [3.261, 10.345, 8.059], [5.826, 2.595, 9.926], [3.103, 7.38, 17.644], [2.194, 6.095, 9.867], [2.354, 9.905, 10.411], [5.255, 2.51, 16.113], [9.175, 4.836, 8.823], [6.327, 1.685, 5.427], [5.993, 0.391, 6.355], [7.159, 10.139, 10.377], [3.711, 9.829, 11.458], [0.166, 2.249, 6.06], [3.303, 5.57, 6.502], [9.65, 4.229, 10.225], [5.41, 5.811, 7.892], [2.508, 6.942, 6.919], [4.55, 0.701, 11.339], [5.221, 2.191, 11.406], [7.7, 8.839, 9.522], [2.224, 7.022, 8.511], [3.272, 8.268, 6.426], [9.987, 6.098, 8.157], [8.67, 9.215, 6.717], [1.891, 0.118, 5.886], [8.376, 8.191, 10.902], [4.352, 3.371, 7.763], [5.094, 1.074, 15.378], [10.084, 5.055, 5.755], [0.534, 0.724, 6.589], [2.569, 4.546, 9.543], [1.067, 7.062, 6.207], [3.866, 3.169, 11.52], [6.332, 2.414, 12.502], [8.748, 9.251, 8.339], [8.274, 3.358, 5.345], [9.363, 3.619, 7.785], [5.638, 2.512, 8.352], [0.59, 6.206, 16.639], [0.739, 7.716, 16.006], [5.003, 6.628, 12.994], [0.106, 4.752, 11.449], [4.597, 10.316, 5.787], [0.81, 0.624, 8.219], [6.348, 6.304, 9.092], [2.546, 3.262, 10.571], [7.816, 9.537, 11.846], [2.168, 0.381, 9.108], [7.698, 5.417, 9.087], [10.285, 8.751, 16.842], [3.145, 6.647, 11.036], [4.399, 4.314, 18.268], [1.915, 2.193, 20.522], [0.44, 0.983, 18.459], [1.934, 0.835, 25.222], [5.435, 2.644, 21.483], [0.024, 0.804, 21.652], [3.683, 7.234, 25.654], [3.683, 10.04, 25.594], [7.182, 10.042, 25.602], [7.184, 1.984, 25.652], [3.683, 4.791, 25.599], [0.62, 6.126, 20.657], [3.712, 3.591, 22.072], [5.73, 10.153, 19.419], [8.923, 4.838, 23.646], [4.096, 0.957, 21.63], [8.932, 7.559, 23.838], [8.932, 0.837, 25.224], [5.432, 10.086, 23.641], [3.107, 4.6, 19.606], [2.034, 9.732, 20.258], [5.435, 9.934, 21.43], [9.259, 8.658, 19.726], [1.933, 6.085, 25.226], [7.222, 8.899, 21.924], [3.761, 8.75, 21.954], [8.922, 10.086, 23.64], [5.441, 2.762, 19.495], [7.181, 4.793, 25.608], [5.432, 4.837, 23.645], [5.434, 0.836, 25.226], [0.499, 7.767, 14.452], [1.892, 7.777, 20.988], [6.57, 2.427, 17.143], [3.683, 1.982, 25.652], [0.184, 3.422, 24.126], [7.015, 1.282, 19.05], [2.066, 0.567, 21.678], [1.931, 4.833, 23.644], [4.304, 8.331, 18.049], [3.685, 8.671, 24.123], [1.934, 2.307, 23.835], [5.433, 7.558, 23.841], [1.93, 10.082, 23.639], [9.664, 9.982, 18.276], [9.113, 9.789, 21.453], [0.181, 10.041, 25.592], [0.184, 7.234, 25.652], [7.014, 3.669, 22.039], [0.143, 3.607, 21.83], [0.184, 8.67, 24.122], [6.186, 5.254, 18.146], [7.183, 3.427, 24.129], [10.368, 2.233, 20.036], [7.185, 7.235, 25.655], [3.684, 3.422, 24.126], [8.898, 5.784, 18.511], [1.987, 4.418, 21.284], [0.185, 1.982, 25.651], [8.932, 6.088, 25.229], [5.436, 2.309, 23.84], [8.797, 0.644, 19.919], [7.834, 4.241, 17.654], [5.434, 6.086, 25.23], [8.933, 2.31, 23.838], [0.182, 4.792, 25.597], [0.507, 3.916, 19.006], [0.383, 5.788, 18.631], [1.988, 7.289, 18.879], [1.933, 7.556, 23.837], [0.218, 8.59, 22.015], [7.183, 8.676, 24.126], [8.423, 2.93, 19.074], [5.401, 3.806, 15.171], [8.663, 5.57, 21.334], [3.924, 2.758, 17.071], [3.172, 0.369, 18.259], [0.547, 8.461, 12.227], [6.694, 1.077, 21.265], [7.096, 4.793, 13.458], [8.993, 1.555, 10.255], [2.972, 1.31, 14.128], [7.886, 0.002, 17.542], [5.205, 6.205, 21.503], [6.755, 7.918, 18.312], [2.954, 6.246, 21.626], [2.31, 8.137, 16.396], [0.151, 4.12, 15.106], [7.574, 0.686, 14.711], [3.57, 5.881, 17.189], [3.344, 5.147, 14.66], [8.411, 4.26, 15.786], [4.876, 8.545, 14.553]]}, "structure_after_r2SCAN": {"cell_angstrom": [10.5, 10.5, 31.0], "elements": "O Si O O O O O O O O O O O Si Si Si O O Si Si O O O O Si Si O Si Si O Si O Si O O O O Si O Si Si O O O Si O O O O O Si O O O O O O O Si O Si O Si O O Si Si Si Si O O O Hf O O Hf Hf O O O O O O O O O O O O Hf O O O Hf O Hf O O O O O O Hf O Hf O O Hf Hf Hf O O Hf O O O Hf Hf O O O O Hf O Hf Hf O Hf O Hf O Hf O O Hf Hf O O O Hf O O O Hf O O Ba O Ba Ba O Ba Tl Tl O Tl Ba O O Tl Ba O Tl O Tl", "tags": "011001110001000011001101111100011001001110000010100101100001111000110011111211222221112122211112112122211122112122221122112121221122211222111212111111111111111111111", "positions_angstrom": [[9.02, 7.674, 6.227], [4.648, 7.109, 11.429], [0.766, 6.087, 10.728], [6.569, 7.898, 8.837], [5.704, 0.952, 7.878], [3.077, 9.545, 12.858], [6.762, 9.582, 12.995], [2.412, 1.908, 9.666], [7.184, 9.766, 6.289], [5.627, 4.313, 5.661], [6.888, 3.154, 7.545], [1.259, 3.554, 11.514], [9.786, 10.264, 6.186], [10.114, 6.482, 6.565], [3.222, 9.884, 6.507], [6.782, 3.162, 5.917], [9.158, 10.462, 12.129], [9.774, 4.942, 12.764], [4.653, 4.762, 6.926], [9.652, 3.538, 6.201], [5.667, 6.169, 10.543], [4.689, 8.665, 10.935], [3.261, 10.345, 8.059], [5.808, 2.605, 9.917], [2.088, 7.719, 17.078], [2.168, 6.1, 9.868], [2.323, 9.936, 10.414], [4.518, 2.844, 15.646], [9.175, 4.836, 8.823], [6.327, 1.685, 5.427], [5.993, 0.391, 6.355], [7.168, 10.205, 10.312], [3.705, 9.866, 11.426], [0.166, 2.249, 6.06], [3.303, 5.57, 6.502], [9.651, 4.231, 10.211], [5.41, 5.811, 7.892], [2.508, 6.942, 6.919], [4.506, 0.758, 11.324], [5.176, 2.249, 11.402], [7.677, 8.865, 9.527], [2.224, 7.022, 8.511], [3.272, 8.268, 6.426], [9.987, 6.098, 8.157], [8.67, 9.215, 6.717], [1.891, 0.118, 5.886], [8.298, 8.227, 10.925], [4.352, 3.371, 7.763], [4.4, 1.445, 14.84], [10.084, 5.055, 5.755], [0.534, 0.724, 6.589], [2.536, 4.562, 9.501], [1.067, 7.062, 6.207], [3.842, 3.234, 11.465], [6.296, 2.53, 12.47], [8.748, 9.251, 8.339], [8.274, 3.358, 5.345], [9.363, 3.619, 7.785], [5.638, 2.512, 8.352], [-0.416, 6.298, 16.183], [-0.386, 7.819, 15.567], [4.955, 6.814, 12.951], [0.09, 4.726, 11.457], [4.597, 10.316, 5.787], [0.81, 0.624, 8.219], [6.348, 6.304, 9.092], [2.528, 3.276, 10.524], [7.81, 9.648, 11.826], [2.168, 0.381, 9.108], [7.698, 5.417, 9.087], [9.28, 8.844, 16.528], [3.138, 6.675, 11.002], [3.436, 4.602, 17.837], [0.888, 2.414, 20.067], [-0.608, 1.196, 18.009], [0.911, 1.104, 24.786], [4.413, 2.888, 21.044], [-0.993, 1.051, 21.243], [2.66, 7.502, 25.217], [2.66, 10.309, 25.158], [6.159, 10.311, 25.166], [6.162, 2.253, 25.216], [2.661, 5.06, 25.163], [-0.358, 6.356, 20.18], [2.708, 3.862, 21.618], [4.711, 10.378, 19.014], [7.901, 5.106, 23.21], [3.061, 1.207, 21.184], [7.91, 7.828, 23.402], [7.91, 1.106, 24.788], [4.409, 10.354, 23.204], [1.941, 4.812, 19.024], [0.99, 9.986, 19.795], [4.405, 10.183, 21.021], [8.225, 8.845, 19.367], [0.911, 6.354, 24.79], [6.192, 9.157, 21.506], [2.714, 9.016, 21.503], [7.9, 10.355, 23.204], [4.327, 2.961, 19.044], [6.158, 5.062, 25.171], [4.41, 5.106, 23.209], [4.412, 1.105, 24.79], [-0.886, 7.888, 14.071], [0.88, 8.031, 20.497], [5.7, 2.624, 16.795], [2.66, 2.25, 25.216], [-0.839, 3.691, 23.69], [6.009, 1.477, 18.66], [1.029, 0.791, 21.256], [0.908, 5.102, 23.208], [3.195, 8.814, 17.386], [2.662, 8.94, 23.687], [0.911, 2.576, 23.398], [4.411, 7.827, 23.404], [0.908, 10.351, 23.203], [8.68, 10.134, 17.916], [8.093, 10.021, 21.053], [-0.842, 10.31, 25.156], [-0.838, 7.502, 25.216], [5.977, 3.929, 21.598], [-0.859, 3.876, 21.344], [-0.839, 8.939, 23.686], [5.283, 5.404, 17.765], [6.161, 3.696, 23.693], [9.33, 2.448, 19.613], [6.162, 7.504, 25.218], [2.661, 3.691, 23.69], [7.948, 6.063, 18.09], [1.0, 4.667, 20.838], [-0.838, 2.251, 25.215], [7.909, 6.356, 24.793], [4.413, 2.578, 23.404], [7.792, 0.844, 19.511], [7.004, 4.425, 17.353], [4.412, 6.355, 24.794], [7.911, 2.579, 23.402], [-0.84, 5.06, 25.161], [-0.647, 4.071, 18.396], [-0.561, 5.972, 18.189], [1.017, 7.558, 18.351], [0.911, 7.825, 23.4], [-0.769, 8.848, 21.58], [6.16, 8.945, 23.69], [7.349, 3.179, 18.859], [4.882, 4.15, 14.777], [7.666, 5.82, 20.878], [3.097, 3.154, 16.458], [2.187, 0.853, 17.978], [0.489, 8.468, 12.258], [5.669, 1.323, 20.837], [7.007, 5.027, 13.335], [9.072, 1.538, 10.22], [2.242, 1.123, 14.015], [6.907, 0.166, 17.182], [4.217, 6.461, 21.126], [5.653, 8.142, 17.93], [1.972, 6.501, 21.118], [1.226, 8.22, 15.74], [-0.272, 3.948, 15.249], [7.113, 1.162, 14.648], [2.754, 6.242, 16.765], [2.937, 5.466, 14.198], [7.835, 4.075, 15.588], [4.873, 8.757, 14.452]]}, "run_times": ["melt and quench of 2 cells with the learned potential PET-MAD, 64 runs (165 atoms): 3,746 to 5,618 s each on 4 vCPUs (AMD EPYC).", "r²SCAN relaxation, 124 runs (165 atoms): 135 to 843 s each on 16 vCPUs (AMD EPYC, Intel Xeon).", "HSE06 single point, 4 runs (165 atoms): 507 to 550 s each on 16 vCPUs (AMD EPYC)."]}